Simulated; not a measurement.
{"formula": "ScZr2Ru", "space_group": "P4mm", "property": "Mössbauer parameters", "of": {"nucleus": "99Ru"}, "method": {"name": "r²SCAN", "program": "dft", "known_error": "In our tests its isomer shifts missed 11 measured ones by 0.06 mm/s on average, of a range of 1.9."}, "notes": ["The parameters are for atoms at rest. Velocities are for the γ ray of 89.4 keV. The coupling is eQVzz, for the excited level's tabulated quadrupole moment Q of +231 mb (Stone, IAEA, INDC(NDS)-0833, 2021).", "The isomer shift is against Ru metal, from the density at the nucleus by a straight line that is fitted to the measured shifts of 11 sites. Four of those are complex ions, which we calculated in salts of our own choice. We haven't compared this nucleus's calculated couplings with measured ones."], "values": {"sites": {"Ru": {"isomer_shift_mm_per_s": -0.03, "quadrupole_coupling_mm_per_s": 0.2, "Vzz_1e21_V_per_m2": 2.64, "asymmetry": 0, "Vzz_axis": "along c"}}}, "structure": {"cell": {"a": 3.256, "c": 7.707}, "sites": [["Sc", "1a", 0, 0, 0], ["Zr", "1a", 0, 0, 0.4071], ["Zr", "1b", 0.5, 0.5, 0.6828], ["Ru", "1b", 0.5, 0.5, 0.2006]], "relaxed_in": "r²SCAN", "starting_structure": "a calculated one from the Alexandria database"}, "ground_state": {"method": "r²SCAN", "program": "dft", "energy_above_hull_meV_per_atom": 45, "magnetic_order": "none"}, "notes_on_the_results": {"notes": ["By Löwdin's projections, Ru's d orbitals hold 7.51 electrons, and dxy + dx²−y² − (dxz + dyz)/2 − dz² is −0.03, with z along the axis of Vzz. These counts move charge from anions to cations, so they compare only between sites with like neighbours, and to about 0.03 electron. A positive imbalance makes Vzz more positive, but uneven p orbitals, which aren't counted, often outweigh it."]}, "run_times": {"this_property": ["r²SCAN single point with electric field gradients (4 atoms, 12,500 k-points): 34 s on 16 vCPUs (Intel Xeon).", "r²SCAN single point with electric field gradients (4 atoms, 4,732 k-points): 18 s on 4 vCPUs (AMD EPYC).", "r²SCAN single point (4 atoms, 2,400 k-points): 18 s on 4 vCPUs (AMD EPYC).", "Together these used 11 vCPU-minutes."]}}